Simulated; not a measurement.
{"formula": "RbTmTe4", "space_group": "P4/nbm", "property": "band gap", "method": {"name": "HSE06, without phonons or spin–orbit coupling, but for the values that name the coupling", "program": "our DFT code", "known_error": "In our tests on six semiconductors with 4f electrons in the core, HSE06's gap was narrower than the measured one, mostly an edge of absorption, by 0.35 eV on average and by up to 0.6."}, "notes": ["HSE06's band edges were sought on its k-mesh, at points where the ground state's bands lie at or near their edges, and where its own levels pointed to a narrower gap. So a place that symmetry doesn't fix is usually taken from those bands, and is only rough.", "Real 4f levels can lie within the gap, and absorb light below it.", "Coordinates of k are in the reciprocal axes of the conventional cell.", "The remaining notes are on the crystal's structure and ground state.", "Tm is calculated as trivalent, with its 4f electrons held in the core, so their moment and levels are left out. Its PAW file is pslibrary's, regenerated with an added f projector that was set by agreement with VASP.", "Tm's empty 4f level may really lie below the conduction band, and narrow the gap.", "The ground state's values with spin–orbit coupling are our DFT code's without it, plus the changes that VASP finds in r²SCAN, since our DFT code can't add it with our PAW files that hold 4f electrons in the core."], "values": {"band_gap_eV": 0.61, "gap_type": "indirect", "valence_top_at": "Γ", "conduction_bottom_at": "near k = (0.29, 0.29, 0)", "least_direct_gap_eV": 1.56, "least_direct_gap_at": "Γ", "band_gap_with_spin_orbit_eV": 0.56, "least_direct_gap_with_spin_orbit_eV": 1.49}, "structure": {"origin_choice": 2, "cell": {"a": 6.792, "c": 8.938}, "sites": [["Rb", "2a", 0.25, 0.25, 0], ["Tm", "2b", 0.25, 0.25, 0.5], ["Te", "8m", 0.104, 0.896, 0.2994]], "relaxed_in": "r²SCAN+rVV10", "starting_structure": "a calculated one from the Alexandria database"}, "ground_state": {"method": "r²SCAN+rVV10", "program": "our DFT code", "energy_above_hull_meV_per_atom": 1, "band_gap_eV": 0.28, "band_gap_with_spin_orbit_eV": 0.23, "magnetic_order_without_4f_moments": "none"}, "notes_on_the_results": {"notes": ["The gap with spin–orbit coupling is HSE06's, less the 0.05 eV that the coupling takes from the gap in VASP's r²SCAN on this structure. That is only an estimate. The least direct gap with it is estimated in the same way. The coupling can't be added in our DFT code, since our PAW files with 4f electrons in the core are only scalar-relativistic."]}, "run_times": {"this_property": ["Our DFT code, HSE06 single point with band energies (12 atoms, 32 k-points, bands at 1 k-point): 1.8 min on 16 vCPUs (Intel Xeon)."]}}